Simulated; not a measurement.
{"formula": "Fe3Ni", "space_group": "P4/mmm", "property": "Bader charges", "method": {"name": "r²SCAN, with Bader's analysis of the density", "program": "our DFT code", "known_error": "In our tests on over 100 crystals, our DFT code's and VASP's mean charges of an element differed by 0.01 e in the median, and by about 0.3 e at most, in perchlorates, where our DFT code's match a calculation with all the electrons."}, "notes": ["Sites are numbered by element in the order of the structure's list, and are given only where an element's atoms differ by 0.05 e or more.", "A Bader charge is not an oxidation state: in a salt it's usually smaller, and in an alloy it also counts how the atoms share the space.", "Our own script averages the atoms' charges, and gives any maximum of the density on a bond between two like atoms of a non-metal or metalloid to those atoms.", "Electrons between the atoms, as in an electride, count as an atom's unless the density has a maximum there.", "The remaining notes are on the crystal's structure and ground state.", "r²SCAN puts the magnetic metals Cr, Fe and Co too low in energy beside many of their compounds, so one that has been made can seem unstable, most of all where that element is among its competing phases.", "r²SCAN can give a metal moments that are too large, or that the real one lacks, and can choose the wrong order."], "values": {"mean_charges_e": {"Fe": 0.13, "Ni": -0.4}, "charges_of_unlike_sites_e": {"Fe1": -0.03, "Fe2": 0.22}, "mean_basin_volumes_Å3": {"Fe": 11.3, "Ni": 12.3}}, "structure": {"cell": {"a": 2.854, "c": 5.693}, "sites": [["Fe", "1a", 0, 0, 0], ["Fe", "2h", 0.5, 0.5, 0.2494], ["Ni", "1b", 0, 0, 0.5]], "relaxed_in": "r²SCAN", "starting_structure": "a calculated one from the Alexandria database"}, "ground_state": {"method": "r²SCAN", "program": "our DFT code", "energy_above_hull_meV_per_atom": 27, "magnetic_order": "ferromagnetic"}, "run_times": {"this_property": ["Our DFT code, r²SCAN single point with Bader charges (4 atoms, 4,536 k-points, spin-polarised): 84 s on 4 vCPUs (AMD EPYC)."]}}